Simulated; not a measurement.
{"formula": "LaNiCu4", "space_group": "P-6m2", "property": "electric field gradients and quadrupole couplings", "method": {"name": "r²SCAN", "program": "our DFT code", "known_error": "In our tests on 74 crystals, 83 quadrupole couplings of various elements lay typically 10% from the measured ones, and within 25% four times in five, though small ones can be far off."}, "notes": ["The gradients are for atoms at rest. Vzz is the tensor's principal value of largest size. A coupling is the size of eQVzz/h, for the isotope's tabulated quadrupole moment Q (Stone, IAEA, INDC(NDS)-0833, 2021). A site's number counts its element's sites in the structure's order.", "The gradient at Ni is less sure than the known error says. In our repeats of gradients over 0.3 × 10²¹ V/m² that passed our other checks, our DFT code's and VASP's sizes differed by over a quarter at 17 of 48 sites of Ni and 12 of 44 of Ir, against 4% of all others."], "caution": "Some of these results are doubtful; see the notes after them.", "structure": {"cell": {"a": 5.079, "c": 4.053}, "sites": [["La", "1a", 0, 0, 0], ["Ni", "1c", "1/3", "2/3", 0], ["Cu", "1e", "2/3", "1/3", 0], ["Cu", "3k", 0.4988, 0.5012, 0.5]], "relaxed_in": "r²SCAN", "starting_structure": "a guess, made by putting other elements into another crystal's structure, and relaxing or resizing it with learned potentials"}, "values": {"sites": {"La": {"Vzz_1e21_V_per_m2": 11.2, "asymmetry": 0.0, "isotope": "139La", "quadrupole_coupling_size_MHz": 56.0, "highest_NQR_line_MHz": 12.0}, "Ni": {"Vzz_1e21_V_per_m2": -0.73, "asymmetry": 0.0, "isotope": "61Ni", "quadrupole_coupling_size_MHz": 2.86, "highest_NQR_line_MHz": 1.43}, "Cu1": {"Vzz_1e21_V_per_m2": -3.59, "asymmetry": 0.0, "Vzz_axis": "along c", "isotope": "63Cu", "quadrupole_coupling_size_MHz": 19.1, "highest_NQR_line_MHz": 9.55}, "Cu2": {"Vzz_1e21_V_per_m2": 5.82, "asymmetry": 0.45, "Vzz_axis": "at right angles to c", "isotope": "63Cu", "quadrupole_coupling_size_MHz": 30.9, "highest_NQR_line_MHz": 16.0}}}, "ground_state": {"method": "r²SCAN", "program": "our DFT code", "energy_above_hull_meV_per_atom": 0, "magnetic_order": "none"}, "notes_on_the_results": {"notes": ["By Löwdin's projections, Cu1's d orbitals hold 9.73 electrons, and dxy + dx²−y² − (dxz + dyz)/2 − dz² is +0.01, with z along the axis of Vzz; Cu2's d orbitals hold 9.74 electrons, and dxy + dx²−y² − (dxz + dyz)/2 − dz² is −0.01, with z along the axis of Vzz. These counts move charge from anions to cations, so they compare only between sites with like neighbours, and to about 0.03 electron. A positive imbalance makes Vzz more positive, but uneven p orbitals, which aren't counted, often outweigh it.", "At La and Ni, a coarser mesh of k-points may change the gradient by up to a quarter, or by 0.04 × 10²¹ V/m² where it is small."]}, "run_times": {"this_property": ["Our DFT code, r²SCAN single point with electric field gradients, 2 runs (6 atoms): 48 s (2,704 k-points) and 85 s (5,120 k-points) on 4 vCPUs (AMD EPYC).", "Our DFT code, r²SCAN single point (6 atoms, 1,200 k-points): 43 s on 4 vCPUs (AMD EPYC).", "Together these used 12 vCPU-minutes."]}}